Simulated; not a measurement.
{"formula": "Sc8GeAs5", "space_group": "I-4", "property": "Bader charges", "method": {"name": "r²SCAN, with Bader's analysis of the density", "program": "our DFT code", "known_error": "In our tests on over 100 crystals, our DFT code's and VASP's mean charges of an element differed by 0.01 e in the median, and by about 0.3 e at most, in perchlorates, where our DFT code's match a calculation with all the electrons."}, "notes": ["A Bader charge is not an oxidation state: in a salt it's usually smaller, and in an alloy it also counts how the atoms share the space.", "Our own script averages the atoms' charges, and gives any maximum of the density on a bond between two like atoms of a non-metal or metalloid to those atoms.", "Electrons between the atoms, as in an electride, count as an atom's unless the density has a maximum there."], "caution": "The crystal's structure or ground state is in some doubt; see the notes after the results.", "values": {"mean_charges_e": {"Sc": 1.47, "Ge": -2.1, "As": -1.94}, "mean_basin_volumes_Å3": {"Sc": 12.0, "Ge": 30.4, "As": 29.8}}, "structure": {"cell": {"a": 8.192, "c": 8.198}, "sites": [["Sc", "8g", 0.0687, 0.1799, 0.3043], ["Sc", "8g", 0.07, 0.3185, 0.9441], ["Ge", "2a", 0, 0, 0], ["As", "2c", 0, 0.5, 0.25], ["As", "8g", 0.124, 0.2503, 0.6242]], "relaxed_in": "r²SCAN", "starting_structure": "a calculated one from the Alexandria database"}, "ground_state": {"method": "r²SCAN", "program": "our DFT code", "energy_above_hull_meV_per_atom": 52, "magnetic_order": "ferromagnetic"}, "notes_on_the_results": {"notes": ["The remaining notes are on the crystal's structure and ground state.", "DFT often gives a metal weak moments that the real one lacks, so this one's may not be real."]}, "run_times": {"this_property": ["Our DFT code, r²SCAN single point with Bader charges (14 atoms, 7×7×7 k-mesh, spin-polarised): 94 s on 16 vCPUs (Intel Xeon)."]}}